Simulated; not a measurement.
{"formula": "Cs2GaTiS4", "space_group": "Fddd", "property": "magnetic ground state among collinear orders", "method": {"name": "r²SCAN+rVV10", "program": "dft", "known_error": "On insulators without a U in our tests, it told rightly whether a magnet has a net moment or is an antiferromagnet in 124 of 135, missed measured ordered moments by 0.4 μB on average, and gave an order to 9 of 22 that really have none. Its competing phases and elements may have used any of our builds. Put on one zero, their energies agreed within 0.13 meV per atom in nine of ten, but about one magnetic run in fifty ended in another state."}, "notes": ["The moments are spins alone, and a site's is that within a sphere whose radius is about 0.4 of its atom's shortest bond.", "Without a U, the gap in r²SCAN+rVV10 of a compound with moments on an open d shell can be several times too narrow."], "caution": "Some of these results are doubtful; see the notes after them.", "structure": {"origin_choice": 2, "cell": {"a": 5.922, "b": 13.593, "c": 24.666}, "sites": [["Cs", "16g", 0.125, 0.125, 0.4489], ["Ga", "8a", 0.125, 0.125, 0.125], ["Ti", "8b", 0.125, 0.125, 0.625], ["S", "32h", 0.13, 0.2816, 0.9254]], "relaxed_in": "r²SCAN+rVV10", "starting_structure": "a calculated one from the Alexandria database"}, "values": {"magnetic_order": "antiferromagnetic", "kind_of_order_is_decided_in_this_method": true, "net_moment_μB_per_formula_unit": 0.0, "site_moments_μB": {"Ti": [0.69, -0.69]}, "list_of_orders": [{"order": "the ground state's order (spins opposed in all of the Ti–Ti pairs at 5.90 Å, 3/4 at 7.20 Å and half at 7.43 Å)", "energy_meV_per_magnetic_atom": -10.9}, {"order": "spins opposed in all of the Ti–Ti pairs at 5.90 Å, 1/4 at 7.20 Å and half at 7.43 Å", "energy_meV_per_magnetic_atom": -10.8}, {"order": "parallel spins", "energy_meV_per_magnetic_atom": 0}, {"order": "spins opposed in none of the Ti–Ti pairs at 5.90 Å, half at 7.20 Å and all at 7.43 Å", "energy_meV_per_magnetic_atom": 0.2}]}, "ground_state": {"method": "r²SCAN+rVV10", "program": "dft", "energy_above_hull_meV_per_atom": 100}, "notes_on_the_results": {"notes": ["By their coarse meshes of k-points, the list's energies can be several meV off.", "Spins are opposed in all of the Ti–Ti pairs at 5.92 Å and in 3/4 at 7.19 Å. The spins form (111) layers 1.3 to 4.0 Å apart, two up and two down.", "This is the lowest state found from seven collinear starts. The list's distances and energies, per Ti, are from rougher runs with fewer k-points, on the structure relaxed from parallel spins. With the two compared states relaxed and with the full k-points, this state lies 11.7 meV per Ti below parallel spins. The list leaves out further states, from +0.2 up."]}}